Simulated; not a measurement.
{"step": "cyclo[C(CH3)CH(SiI2)CHCHCH]* → cyclo[C(CH3)CH(SiI)CHCHCH]* + I*", "face": "ScSi(010)", "about": "Part of a network of reactions for the thermal atomic layer deposition of ScSi on itself. The slab was cut from the crystal at rev-vdW-DF2's lattice (a = 3.975, b = 9.870, c = 3.658 Å), and is 7.6 Å thick, with its lowest 50% of atoms held and Sc and Si outermost. In rev-vdW-DF2 it had the lowest surface energy of 26 endings of 9 low-index faces that aren't polar, each in its smallest cell, at chemical potentials midway between those of the film's equilibria with its two neighbouring solids. In rev-vdW-DF2's tests of this slab with Cl, CO and an adatom, a finer k-mesh than the energies' moved an energy of adsorption by up to 0.01 eV (0.6%), a wider cell (where the site was the same) by 0.007 eV (0.3%), and more held layers by 0.02 eV (1.1%), where the percentages are of those energies' mean size. Its low work function can bring the program's warning of density in the vacuum, but 7.5 Å more vacuum moved the energies of HN(CH₃)₂, CH₃ and Br by at most 0.001 eV (0.1% of their binding).", "method": "Plane-wave PAW DFT in our DFT code. rev-vdW-DF2 made the structures and vibrations, from starts that learned potentials proposed, and r²SCAN+rVV10, optB88-vdW and RPBE are single points on those structures. optB88-vdW is close kin to rev-vdW-DF2, so their agreement shows little, and RPBE has no dispersion, so it binds large fragments too weakly. A star marks what is adsorbed. Each fragment is alone in its cell on a clean face, where a film that grows is crowded and rough. Energies are electronic, with no zero-point energy unless they say so. The slab is Sc32Si32, with its lowest 32 atoms held, in a cell of 1.16 nm² by 25 Å, with a dipole correction. Its k-mesh is 2×2 shifted for structures and 3×3 for energies, which are extrapolated from a Gaussian smearing of 0.2 eV. Each energy had a search for lower electronic states. rev-vdW-DF2's also tested for a magnet, and the other methods have spin only where it found one. Wavenumbers are with the slab held still, so by the reduced mass the stretch of a bond to one of its atoms is too low, by up to about half where that atom is much the lighter. Reactants and products are each at their lowest found, and apart, from runs that aren't among those timed here. Atoms count as bonded within 1.22 times the sum of their covalent radii plus 0.1 Å, and hollows of different stacking aren't told apart.", "search": "The learned potential PET-MAD began 18 scans and 40 guesses with the bonds half made, and refined the lowest, which it also tried at 24 other places. DFT tried 1 of the lowest paths, and a lower one may exist. Moves between sites and conformers are taken to be faster than the step. One calculator jumped between all these structures, which is the likely cause of any warning on its trajectory's energy.", "known_errors": ["Against 15 barriers of small molecules on Ru, Rh, Ir and NiAl, derived from measurements (three are those of functionals that match molecular beams, one of them RPBE), the mean absolute error was 0.41 eV (46% of the mean size) in rev-vdW-DF2, 0.50 (55%) in r²SCAN+rVV10, 0.35 (39%) in optB88-vdW and 0.16 (18%) in RPBE. On average rev-vdW-DF2 put the 7 from the gas 0.56 eV (77%) too low, the 5 splittings on the surface 0.29 eV (31%) too low and the 3 recombinations 0.28 eV (22%) too high. In rev-vdW-DF2, 29 differences between them of over 0.2 eV (0.87 on average) were 58% off, and 86% had the right sign. So rev-vdW-DF2 missed our pass mark (0.2 eV and 25%, with differences under 50% off and 85% right in sign). RPBE met it. Trends between faces are barely tested. No measured case had a halogen, a precursor or a large ligand, or was on Mo or a silicide.", "A random 162 steps were searched again on PET-MAD alone, about three times as hard and from another seed. In rev-vdW-DF2 its top was over 0.1 eV lower (about 14% of a typical barrier) in 24, and that much higher in 11. Only 10 of the lower ones were converged saddles that lead to the products, and those were at most 0.5 eV lower.", "As a test of the program alone, VASP made r²SCAN+rVV10 single points on the same structures for 1099 steps of smaller fragments without spin. Its barriers differed from our DFT code's by a mean 0.004 eV (0.6% of their mean size), and by at most 0.03."], "outcome": "The top is a saddle that was converged on DFT's forces, with a negative curvature along its mode. DFT relaxations from its two sides gave the structures before and after it. Those could stop at 0.05 eV/Å, so either may be a shelf and no true minimum.", "top_above_the_reactants_eV": {"rev-vdW-DF2": 0.15, "r²SCAN+rVV10": 0.11, "optB88-vdW": 0.13, "RPBE": 0.17, "range": "0.06 eV, 43% of their mean size (0.04 eV without RPBE)"}, "reaction_energy_eV": {"rev-vdW-DF2": -0.1, "r²SCAN+rVV10": -0.15, "optB88-vdW": -0.11, "RPBE": -0.38, "range": "0.28 eV, 151% of their mean size (0.05 eV without RPBE)", "signs": "agree"}, "rates": {"about": "By transition-state theory, at kT/h over the highest in free energy of the top and the two sides, with no tunnelling, diffusion or count of equivalent paths. Where two fragments meet, a constant is per site, and is to be multiplied by both coverages. The adsorbate's atoms vibrate harmonically on a rigid slab, with imaginary modes and those under 50 cm⁻¹ raised to that, which understates the entropy of what is loosely bound.", "°C": [200, 300, 400], "forward": {"rev-vdW-DF2_zero_point_change_to_the_top_eV": -0.02, "rev-vdW-DF2_prefactor_over_the_top_at_300_°C_per_s": "7.5e+12", "log10_rate_constant_per_s": {"rev-vdW-DF2": [11.4, 11.7, 11.9], "r²SCAN+rVV10": [11.9, 12.1, 12.2], "optB88-vdW": [11.7, 11.9, 12.1], "RPBE": [11.2, 11.5, 11.8], "range": [0.7, 0.6, 0.4], "range_without_RPBE": [0.5, 0.4, 0.3]}}, "backward": {"rev-vdW-DF2_zero_point_change_to_the_top_eV": 0.06, "rev-vdW-DF2_prefactor_over_the_top_at_300_°C_per_s": "4.9e+11", "log10_rate_constant_per_s": {"rev-vdW-DF2": [8.4, 8.9, 9.3], "r²SCAN+rVV10": [8.4, 8.9, 9.3], "optB88-vdW": [8.6, 9.1, 9.5], "RPBE": [5.3, 6.4, 7.2], "range": [3.3, 2.7, 2.3], "range_without_RPBE": [0.2, 0.2, 0.2]}}}, "in_rev-vdW-DF2": {"apart": {"cyclo[C(CH3)CH(SiI2)CHCHCH]*": "C to 1 Sc (×6); H to 1 Sc; I to 1 Sc (×2)", "cyclo[C(CH3)CH(SiI)CHCHCH]*": "C to 1 Sc (×3); H to 1 Sc; Si to 2 Sc; I to 2 Sc", "I*": "I to 2 Sc"}, "along_the_path": {"before": {"eV_against_the_top_on_the_structures_mesh": -0.13, "parting_Si14–I16_Å": 2.74, "bonded": "C to 1 Sc (×6); H to 1 Sc; I to 1 Sc (×2)"}, "top": {"eV_against_the_top_on_the_structures_mesh": 0.0, "parting_Si14–I16_Å": 3.43, "bonded": "C to 1 Sc (×6); I to 1 Sc; I to 2 Sc"}, "after": {"eV_against_the_top_on_the_structures_mesh": -0.02, "parting_Si14–I16_Å": 3.84, "bonded": "C to 1 Sc (×6); I to 2 Sc (×2)"}}, "at_the_top": {"bonds_to_the_slab_Å": {"C1–Sc(s)": [2.63], "C5–Sc(s)": [2.48], "C6–Sc(s)": [2.62], "C8–Sc(s)": [2.63], "C10–Sc(s)": [2.47], "C12–Sc(s)": [2.46], "I15–Sc(s)": [3.01], "I16–Sc(s)": [3.04, 3.06]}, "own_bonds_Å": {"C1–C5": 1.5, "C5–C6": 1.41, "C6–C8": 1.42, "C8–C10": 1.4, "C5–C12": 1.5, "C10–C12": 1.49, "C12–H13": 1.16, "C12–Si14": 1.99, "Si14–I15": 2.75}, "bader_charge_e": -1.62, "bader_charges_e": {"C1": -0.06, "C5": -0.16, "C6": -0.12, "C8": -0.1, "C10": -0.2, "C12": -0.63, "Si14": 0.77, "I15": -0.57, "I16": -0.66}, "work_function_eV": {"clean": 2.93, "with_it": 3.72}, "d_band_centre_of_the_bonded_atoms_when_clean_eV": 1.38, "moment_of_the_cell_μB": 0.58, "largest_move_of_a_slab_atom_Å": 0.37, "wavenumbers_cm-1": "38i 19 45 50 53 72 86 87 122 155 161 194 213 231 281 297 376 424 557 597 638 706 769 813 816 865 921 954 974 978 1044 1064 1108 1206 1235 1313 1353 1390 1434 1450 1468 2275 2767 2837 2922 3104 3116 3132", "structure_Å": "C1 0.00 0.00 2.58; H2 0.95 -0.33 2.11; H3 0.28 0.17 3.64; H4 -0.33 1.00 2.23; C5 -1.10 -1.01 2.44; C6 -2.47 -0.72 2.60; H7 -2.88 0.29 2.68; C8 -3.21 -1.92 2.71; H9 -4.29 -1.99 2.85; C10 -2.33 -3.01 2.61; H11 -2.57 -4.06 2.73; C12 -0.93 -2.50 2.53; H13 -0.34 -2.95 1.64; Si14 0.15 -3.12 4.07; I15 2.64 -2.92 2.92; I16 -0.21 -6.21 2.62; Sc(s) 0.43 0.58 0.05; Sc(s) -2.02 -2.02 0.37; Sc(s) 3.33 -2.12 0.11; Sc(s) 0.90 -4.84 0.14; Sc(s) -1.51 -7.39 0.12"}}, "run_times": ["a search for a fragment's poses with the learned potential PET-MAD (80 atoms): 690 s on 16 vCPUs (AMD EPYC).", "a search for a step's saddles with the learned potential PET-MAD (80 atoms): 2,161 s on 16 vCPUs (Intel Xeon).", "rev-vdW-DF2 search for a saddle and its ends in our DFT code, with the learned potential PET-MAD choosing the steps, 2 runs (80 atoms): 1,689 to 3,988 s each on 16 vCPUs (Intel Xeon).", "rev-vdW-DF2 relaxation of a slab in our DFT code (64 atoms): 66 s on 16 vCPUs (Intel Xeon).", "rev-vdW-DF2 single point on a slab in our DFT code, with a search for lower electronic states, 4 runs (64 to 80 atoms): 26 to 819 s each on 16 vCPUs (AMD EPYC, Intel Xeon).", "r²SCAN+rVV10 single point on a slab in our DFT code, with a search for lower electronic states, 3 runs (64 to 80 atoms): 99 to 321 s each on 16 vCPUs (AMD EPYC).", "optB88-vdW single point on a slab in our DFT code, with a search for lower electronic states, 3 runs (64 to 80 atoms): 34 to 305 s each on 16 vCPUs (AMD EPYC, Intel Xeon).", "RPBE single point on a slab in our DFT code, with a search for lower electronic states, 3 runs (64 to 80 atoms): 48 to 187 s each on 16 vCPUs (AMD EPYC, Intel Xeon).", "rev-vdW-DF2 force constants of an adsorbate by finite differences in our DFT code, 6 runs (80 atoms): 493 to 1,957 s each on 16 vCPUs (AMD EPYC, Intel Xeon)."]}